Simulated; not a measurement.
{"formula": "Ba2CuAu6In", "space_group": "C2/m", "property": "band gap", "method": {"name": "HSE06, without phonons or spin–orbit coupling", "program": "dft", "known_error": "In our tests HSE06 closed several narrow gaps, of up to 0.3 eV, and an optical one of 0.75 eV. A zero can also be false where the real crystal has a lower symmetry."}, "values": {"band_gap_eV": 0.0, "band_gap_with_spin_orbit_eV": null}, "structure": {"cell": {"a": 12.253, "b": 6.424, "c": 8.288, "beta": 128.23}, "sites": [["Ba", "4i", 0.2597, 0, 0.7074], ["Cu", "2a", 0, 0, 0], ["Au", "4i", 0.2474, 0, 0.124], ["Au", "8j", 0.0286, 0.2242, 0.7741], ["In", "2d", 0, 0.5, 0.5]], "relaxed_in": "r²SCAN", "starting_structure": "a calculated one from the Alexandria database"}, "ground_state": {"method": "r²SCAN", "program": "dft", "energy_above_hull_meV_per_atom": 77, "band_gap_eV": 0.0, "band_gap_with_spin_orbit_eV": 0.0, "magnetic_order": "none"}, "notes_on_the_results": {"notes": ["HSE06 with spin–orbit coupling wasn't run, since so plain a metal would have no gap with it either."]}, "run_times": {"this_property": ["HSE06 single point with band energies (10 atoms, 75 k-points, bands at 13 k-points): 26 s on 16 vCPUs (AMD EPYC)."]}}